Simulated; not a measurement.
{"formula": "Li4OCl2", "space_group": "I4/mmm", "property": "relaxed structure and formation energy", "method": {"name": "r²SCAN", "program": "dft", "known_error": "On oxides and halides in our tests, it missed measured formation enthalpies by 0.07 eV per atom and volumes by 1% on average. Its competing phases and elements may have used any of our builds. Put on one zero, their energies agreed within 0.13 meV per atom in nine of ten, but about one magnetic run in fifty ended in another state."}, "notes": ["A learned potential took the relaxation's first steps, and DFT finished it. No distortion of lower symmetry was looked for, except any that an order of spins or orbitals brings, so the crystal may be unstable against one.", "The hull is built from a list of measured and predicted phases of these elements, in the same method. Most of those were relaxed by a learned potential and then loosely by DFT, which in a few left the potential's cell as it was.", "A label such as Li1 counts that element's sites, in the structure's order.", "The formation energy is relative to bcc Li, O₂ molecules and Cl₂ molecules.", "Our list of phases has no other structure of this formula, so none was compared.", "The gap in r²SCAN is typically 20 to 30% too narrow, by our tests."], "values": {"formation_energy_eV_per_atom": -2.019, "energy_above_hull_meV_per_atom": 14, "cohesive_energy_eV_per_atom": 3.7, "band_gap_eV": 5.91, "gap_is_direct": false, "least_direct_gap_eV": 6.34, "density_g_per_cm3": 2.06, "volume_Å3_per_atom": 13.19, "magnetic_order": "none", "dimensions_of_bonding": 3, "is_polar": false, "nearest_neighbours_Å": {"Li–O": 1.89, "Li–Cl": 2.53}, "neighbours": {"Li1": "2 O at 1.90 Å (180° apart), 8 Li at 2.69 Å and 4 Cl at 2.73 Å [LiO₂Cl₄ octahedron, uneven bonds]", "Li2": "1 O at 1.89 Å, 5 Cl (1 at 2.53 and 4 at 2.69 Å) and 4 Li at 2.69 Å [LiOCl₅ octahedron, uneven bonds]", "O": "6 Li (2 at 1.89 and 4 at 1.90 Å)", "Cl": "9 Li (1 at 2.53, 4 at 2.69 and 4 at 2.73 Å)"}, "lowest_mixture_of_other_formulas": [{"formula": "LiCl", "space_group": "Fm-3m", "share_of_atoms": 0.571, "formation_energy_eV_per_atom": -2.071, "structure_is_from": "the Materials Project"}, {"formula": "Li2O", "space_group": "Fm-3m", "share_of_atoms": 0.429, "formation_energy_eV_per_atom": -1.982, "structure_is_from": "the Materials Project"}], "energy_above_that_mixture_meV_per_atom": 14}, "structure": {"cell": {"a": 3.806, "c": 12.747}, "sites": [["Li", "4c", 0, 0.5, 0], ["Li", "4e", 0, 0, 0.1486], ["O", "2a", 0, 0, 0], ["Cl", "4e", 0, 0, 0.3468]], "relaxed_in": "r²SCAN", "before_relaxation": {"source": "a calculated one, made by putting other elements into a structure from the Materials Project or the Crystallography Open Database and relaxing it with the learned potential PET-OMat", "space_group": "I4/mmm", "cell": {"a": 3.848, "c": 12.794}, "sites": [["Li", "4c", 0, 0.5, 0], ["Li", "4e", 0, 0, 0.149], ["O", "2a", 0, 0, 0], ["Cl", "4e", 0, 0, 0.346]]}}, "notes_on_the_results": {"notes": ["Through its 2 O and 4 Cl, Li1 shares faces with 8 Li, edges with 2 Li, and corners with 14 Li (Li–O/Cl–Li 119 to 180°). Through its 1 O and 5 Cl, Li2 shares faces with 4 Li, edges with 8 Li, and corners with 17 Li (Li–O/Cl–Li 119 to 180°).", "The relaxed crystal is itself among the listed phases, one from OQMD.", "No moments survive from a start with parallel spins.", "The band gap is indirect, from the zone-boundary point k = (0.5, 0.5, 0) to Γ. The least direct gap lies at Γ. Here k is in the reciprocal axes of the conventional cell."]}, "run_times": {"relaxation_and_ground_state": ["The learned potential PET-MAD, first guess at the structure, which DFT may not use (7 atoms): 8 s on 4 vCPUs (Intel Xeon).", "r²SCAN single point, 2 runs (7 atoms): 3 s (100 k-points, spin-polarised) and 3 s (400 k-points) on 4 vCPUs.", "r²SCAN relaxation (7 atoms, 100 k-points, 6 steps): 5 s on 4 vCPUs (Intel Xeon Platinum 8375C).", "r²SCAN single point with band energies, 2 runs (7 atoms, 100 k-points): 4 s (bands at 65 k-points) and 5 s (bands at 12 k-points) on 4 vCPUs (Intel Xeon).", "Together these used 1.9 vCPU-minutes."]}}